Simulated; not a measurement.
{"formula": "CsAuI3", "space_group": "I4/mmm", "property": "surface energy and band edges", "of": {"face": "(0 0 1)", "termination": "half a plane of Cs, with I at 0.38 Å beneath it as cut"}, "method": {"name": "r²SCAN+rVV10 on a slab, with HSE06 for the band edges that are marked so", "program": "dft", "known_error": "In our tests on ten faces, ionisation energies were on average 0.4 eV off in HSE06 and 0.8 in r²SCAN, and up to 1.1 and 1.7 too low (MgO), and seven faces' affinities 0.3 and 0.4 eV off on average, and up to 0.9 and 1.2; the surface energy is untested."}, "notes": ["The cut leaves half of one plane on each side, and a face that ends in a whole plane can have very different values.", "The slab is bare and stoichiometric. A learned potential (PET-OMat) chose its cut and starting positions, from which r²SCAN+rVV10 relaxed it, with its middle held. A reconstruction may have been missed.", "The values leave out spin–orbit coupling."], "caution": "The crystal's structure or ground state is in some doubt; see the notes after the results.", "structure": {"cell": {"a": 8.216, "c": 11.992}, "sites": [["Cs", "4d", 0, 0.5, 0.25], ["Au", "2a", 0, 0, 0], ["Au", "2b", 0, 0, 0.5], ["I", "4e", 0, 0, 0.2183], ["I", "8h", 0.2689, 0.2689, 0]], "relaxed_in": "r²SCAN+rVV10", "starting_structure": "a measured one from the Crystallography Open Database", "slab": {"atoms": 40, "thickness_A": 24.0, "surface_cell": {"a": 8.22, "b": 8.22, "gamma": 90.0}}}, "values": {"surface_energy_J_per_m2": 0.24, "ionisation_energy_eV": 4.81, "electron_affinity_eV": 4.27, "ionisation_energy_hse06_eV": 5.03, "electron_affinity_hse06_eV": 4.26, "gap_at_face_eV": 0.54, "tensile_surface_stress_averaged_over_directions_N_per_m": -0.1, "outer_atoms_move_out_from_slab_middle_A": {"Cs": -0.63}}, "ground_state": {"method": "r²SCAN+rVV10", "program": "dft", "energy_above_hull_meV_per_atom": 0, "magnetic_order": "none"}, "notes_on_the_results": {"notes": ["The cut breaks 17.8 Cs–I (4.13 to 4.18 Å) bonds per nm², besides 3.0 Au–I (3.38 Å) contacts, for the two new faces together.", "The remaining notes are on the crystal's structure and ground state.", "Only estimates put some other structures of this formula higher, so one may still be lower. They rest partly on a stored DFT result in the DFT code's r²SCAN, shifted by a fit to the scale of the DFT code's r²SCAN+rVV10, and partly on a structure that a learned potential relaxed, and DFT didn't.", "In our tests on compounds of Rh, Ir, Pd, Pt or Au with oxygen or a halogen, so narrow a gap in r²SCAN+rVV10 was typically 45 to 65% narrower than HSE06's, which may itself be too wide."]}, "run_times": {"this_property": ["The learned potential PET-OMat, first guess at the structure, which DFT may not use (10 atoms): 10 s on 4 vCPUs (Intel Xeon).", "The learned potential PET-OMat, screening and relaxations of candidate slabs, 3 runs (at most 128 atoms): from 48 s (1 face) to 6.5 min (12 faces) on 16 vCPUs, summing to 8.2 min.", "r²SCAN+rVV10 relaxation in a fixed cell (30 atoms, 6 k-points, cell with vacuum, 5 steps): 85 s on 4 vCPUs (AMD EPYC 9R45).", "r²SCAN+rVV10 single point, 3 runs: from 20 s (10 atoms, 108 k-points) to 51 s (30 atoms, 12 k-points, cell with vacuum) on 4 vCPUs, summing to 2.0 min.", "r²SCAN+rVV10 single point (20 atoms, 40 k-points): 21 s on 16 vCPUs (Intel Xeon).", "r²SCAN+rVV10 relaxation in a fixed cell, 7 runs (cell with vacuum): from 23 s (30 atoms, 9 k-points, 5 steps) to 3.0 min (60 atoms, 6 k-points, 10 steps) on 16 vCPUs (AMD EPYC), summing to 11 min.", "r²SCAN+rVV10 single point, 14 runs: from 17 s (30 atoms, 4 k-points, cell with vacuum) to 2.1 min (60 atoms, 8 k-points, cell with vacuum) on 16 vCPUs, summing to 13 min.", "r²SCAN+rVV10 single point, 2 runs: 28 s (10 atoms, 80 k-points) and 38 s (30 atoms, 4 k-points, cell with vacuum) on 4 vCPUs (AMD EPYC).", "r²SCAN+rVV10 single point with band energies, 4 runs (cell with vacuum): from 85 s (40 atoms, 16 k-points, bands at 16 k-points) to 4.7 min (60 atoms, 8 k-points, bands at 17 k-points) on 16 vCPUs (AMD EPYC), summing to 12 min.", "r²SCAN+rVV10 single point with band energies (10 atoms, 75 k-points, bands at 1 k-point): 13 s on 4 vCPUs (AMD EPYC).", "HSE06 single point with band energies (10 atoms, 75 k-points, bands at 3 k-points): 44 s on 16 vCPUs (AMD EPYC).", "HSE06 single point, 4 runs (4 k-points, cell with vacuum): from 91 s (30 atoms) to 4.5 min (40 atoms) on 16 vCPUs (AMD EPYC), summing to 12 min.", "Together these used 15 vCPU-hours.", "These runs were for 5 cuts of its faces together."]}}